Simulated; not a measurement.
{"formula": "V3PtB4", "space_group": "Pmmm", "property": "magnetic ground state among collinear orders", "method": {"name": "r²SCAN", "program": "dft", "known_error": "On metals of V to Ni other than oxides and halides in our tests, it told rightly whether a magnet has a net moment or is an antiferromagnet in 82 of 96, made strong magnets' net moments 14% too large on average, and gave moments to 13 of 22 that have no magnetic order. Its competing phases and elements may have used any of our builds. Put on one zero, their energies agreed within 0.13 meV per atom in nine of ten, but about one magnetic run in fifty ended in another state."}, "notes": ["The moments are spins alone, and a site's is that within a sphere whose radius is about 0.4 of its atom's shortest bond.", "A label such as V1 counts that element's sites, in the structure's order.", "The values with spin–orbit coupling rest on a further run, with no atom moved and the spins started along c. All the others leave it out.", "The polarisation is averaged over about 0.1 eV.", "Moments that are too large can reverse the polarisation's sign, as they do in iron.", "In our tests r²SCAN made most magnetic metals' net moments too large, a few by over half. A weak moment can be several times too large, and even a large one may not be real."], "caution": "Some of these results are doubtful; see the notes after them.", "structure": {"cell": {"a": 2.971, "b": 3.104, "c": 8.157}, "sites": [["V", "1a", 0, 0, 0], ["V", "2s", 0.5, 0, 0.2944], ["Pt", "1g", 0, 0.5, 0.5], ["B", "2r", 0, 0.5, 0.2187], ["B", "2t", 0.5, 0.5, 0.1065]], "relaxed_in": "r²SCAN", "starting_structure": "a calculated one, made by putting other elements into a structure from the Materials Project or the Crystallography Open Database and relaxing it with the learned potential PET-OMat"}, "values": {"magnetic_order": "ferromagnetic", "kind_of_order_is_decided_in_this_method": true, "net_moment_μB_per_formula_unit": 1.34, "magnetisation_T": 0.21, "site_moments_μB": {"V1": 0.06, "V2": 0.46, "Pt": 0.19}, "spin_polarisation_at_fermi_level_percent": 11, "with_spin_orbit": {"sizes_of_spin_moments_μB": {"V": {"from": 0.06, "to": 0.36}, "Pt": 0.13}, "net_spin_moment_μB_per_formula_unit": 1.06}, "without_it_on_the_same_k_points": {"sizes_of_spin_moments_μB": {"V": {"from": 0.07, "to": 0.43}, "Pt": 0.17}, "net_spin_moment_μB_per_formula_unit": 1.26}, "list_of_orders": [{"order": "parallel spins", "energy_meV_per_magnetic_atom": 0}, {"order": "spins opposed in all of the V2–V2 pairs at 2.97 Å, all at 3.10 Å and none at 3.35 Å (no moment on Pt)", "energy_meV_per_magnetic_atom": 5.5}, {"order": "spins opposed in all of the V2–V2 pairs at 2.97 Å, none at 3.10 Å and all at 3.35 Å (0.3 μB on V and no moment on Pt)", "energy_meV_per_magnetic_atom": 8.5}, {"order": "spins opposed in all of the V2–V2 pairs at 2.97 Å, all at 3.10 Å and all at 3.35 Å (0.3 μB on V and no moment on Pt)", "energy_meV_per_magnetic_atom": 9.1}]}, "ground_state": {"method": "r²SCAN", "program": "dft", "energy_above_hull_meV_per_atom": 61}, "notes_on_the_results": {"notes": ["By their coarse meshes of k-points, the list's energies can be several meV off.", "DFT often gives a metal weak moments that the real one lacks, so this one's may not be real.", "This is the lowest state found from 18 collinear starts. The list's distances and energies, per magnetic atom, are from rougher runs with fewer k-points, on the structure relaxed from parallel spins. With the two compared states relaxed and with the full k-points, the best other state lies 5.6 meV per magnetic atom higher. The list leaves out further states, from +9.2 up. The atoms that count as magnetic here are 2/3 of the V."]}}